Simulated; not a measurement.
{"formula": "Pd9SnSb2", "space_group": "P4/mmm", "property": "Mössbauer parameters", "of": {"nucleus": "119Sn"}, "method": {"name": "r²SCAN", "program": "dft", "known_error": "In our tests its isomer shifts missed 27 measured ones by 0.12 mm/s on average, and its splittings were typically a quarter off, and too large for tin(II)."}, "notes": ["The parameters are for atoms at rest. Velocities are for the γ ray of 23.87 keV. The splitting has the sign of eQVzz, for the excited level's tabulated quadrupole moment Q of −132 mb (Stone, IAEA, INDC(NDS)-0833, 2021).", "The isomer shift is against CaSnO₃ or SnO₂, from the density at the nucleus by a straight line that is fitted to the measured shifts of 27 sites. How well it ranks similar crystals hasn't been tested.", "Spin–orbit coupling is left out, which can move the gradients at and beside Sn and Sb. In our tests it moved some heavy elements' by next to nothing, and Bi's in Bi₂Se₃ by over half."], "values": {"sites": {"Sn": {"isomer_shift_mm_per_s": 1.67, "quadrupole_splitting_mm_per_s": 0.08, "Vzz_1e21_V_per_m2": -1.0, "asymmetry": 0, "Vzz_axis": "along c"}}}, "structure": {"cell": {"a": 4.018, "c": 12.024}, "sites": [["Pd", "1a", 0, 0, 0], ["Pd", "2e", 0, 0.5, 0.5], ["Pd", "2g", 0, 0, 0.3341], ["Pd", "4i", 0, 0.5, 0.1662], ["Sn", "1c", 0.5, 0.5, 0], ["Sb", "2h", 0.5, 0.5, 0.3322]], "relaxed_in": "r²SCAN", "starting_structure": "a calculated one from the Alexandria database"}, "ground_state": {"method": "r²SCAN", "program": "dft", "energy_above_hull_meV_per_atom": 48, "magnetic_order": "none"}, "notes_on_the_results": {"notes": ["At Sn, a coarser mesh of k-points changes the quadrupole splitting by 0.02 mm/s.", "By Löwdin's projections, Sn's valence shell holds 1.42 s and 2.50 p electrons, of which the p orbital along the axis of Vzz holds 0.85 electrons, and the two across it 0.83 each on average. These counts move charge from anions to cations, so they compare only between sites with like neighbours, and to about 0.03 electron. In our tests an imbalance of under 0.2 electron followed the gradient poorly. In a few test crystals an s electron was worth about +3.6 mm/s of shift, and a p electron −0.4."]}, "run_times": {"this_property": ["r²SCAN single point with electric field gradients (12 atoms, 968 k-points): 16 s on 16 vCPUs (Intel Xeon).", "r²SCAN single point with electric field gradients (12 atoms, 432 k-points): 20 s on 4 vCPUs (AMD EPYC).", "r²SCAN single point (12 atoms, 432 k-points): 30 s on 4 vCPUs (AMD EPYC).", "Together these used 7.6 vCPU-minutes."]}}